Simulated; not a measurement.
{"formula": "Mg5Pd10Si16", "space_group": "F-43m", "property": "electric field gradients and quadrupole couplings", "method": {"name": "r²SCAN", "program": "our DFT code", "known_error": "In our tests on 74 crystals, 83 quadrupole couplings of various elements lay typically 10% from the measured ones, and within 25% four times in five, though small ones can be far off."}, "notes": ["The gradients are for atoms at rest. Vzz is the tensor's principal value of largest size. A coupling is the size of eQVzz/h, for the isotope's tabulated quadrupole moment Q (Stone, IAEA, INDC(NDS)-0833, 2021). A site's number counts its element's sites in the structure's order."], "caution": "Some of these results are doubtful; see the notes after them.", "structure": {"cell": {"a": 12.579}, "sites": [["Mg", "4a", 0, 0, 0], ["Mg", "16e", 0.3464, 0.3464, 0.3464], ["Pd", "16e", 0.1271, 0.1271, 0.1271], ["Pd", "24f", 0.2637, 0, 0], ["Si", "16e", 0.5717, 0.5717, 0.5717], ["Si", "48h", 0.1838, 0.1838, 0.955]], "relaxed_in": "r²SCAN", "starting_structure": "a measured one from the Crystallography Open Database"}, "values": {"sites": {"Mg1": {"Vzz_1e21_V_per_m2": 0.0}, "Mg2": {"Vzz_1e21_V_per_m2": 0.54, "asymmetry": 0.0, "Vzz_axis": "along ⟨111⟩", "isotope": "25Mg", "quadrupole_coupling_size_MHz": 2.62, "highest_NQR_line_MHz": 0.786}, "Pd1": {"Vzz_1e21_V_per_m2": 7.08, "asymmetry": 0.0, "isotope": "105Pd", "quadrupole_coupling_size_MHz": 113, "highest_NQR_line_MHz": 33.9}, "Pd2": {"Vzz_1e21_V_per_m2": 4.54, "asymmetry": 0.04, "isotope": "105Pd", "quadrupole_coupling_size_MHz": 72.4, "highest_NQR_line_MHz": 21.7}, "Si1": {"Vzz_1e21_V_per_m2": 3.61, "asymmetry": 0.0}, "Si2": {"Vzz_1e21_V_per_m2": -2.76, "asymmetry": 0.78}}}, "ground_state": {"method": "r²SCAN", "program": "our DFT code", "energy_above_hull_meV_per_atom": 3, "magnetic_order": "none"}, "notes_on_the_results": {"notes": ["The gradient at Pd1 and Pd2 is what is left of large parts that cancel. In our repeats of gradients over 0.3 × 10²¹ V/m² that passed our other checks, our DFT code's and VASP's sizes differed by over a quarter at 3 of 36 sites of Pd and 12 of 55 of Pt.", "At Pd1, Pd2, Si1 and Si2, a coarser mesh of k-points may change the gradient by up to a quarter, or by 0.04 × 10²¹ V/m² where it is small."]}, "run_times": {"this_property": ["Our DFT code, r²SCAN single point with electric field gradients (31 atoms, 6×6×6 k-mesh): 15 s on 16 vCPUs (AMD EPYC).", "Our DFT code, r²SCAN single point with electric field gradients (31 atoms, 5×5×5 k-mesh): 29 s on 4 vCPUs (AMD EPYC).", "Together these used 5.9 vCPU-minutes."]}}